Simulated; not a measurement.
{"formula": "Fe6PdPt", "space_group": "Cmmm", "property": "relaxed structure and formation energy", "method": {"name": "r²SCAN", "program": "dft", "known_error": "On magnetic metals in our tests, it missed measured formation enthalpies by 0.08 eV per atom and volumes by 2% on average. Its competing phases and elements may have used any of our builds. Put on one zero, their energies agreed within 0.13 meV per atom in nine of ten, but about one magnetic run in fifty ended in another state."}, "notes": ["The values with spin–orbit coupling rest on a further run, with no atom moved and the spins started along c. All the others leave it out.", "The hull is built from a list of measured and predicted phases of these elements, in the same method. Most of those were relaxed by a learned potential and then loosely by DFT, which in a few left the potential's cell as it was.", "In our tests the cohesive energies of 22 transition metals missed by 0.4 eV per atom on average, and a compound carries its elements' errors in proportion.", "The states at the Fermi level are averaged over about 0.1 eV.", "A label such as Fe1 counts that element's sites, in the structure's order.", "The formation energy is relative to ferromagnetic bcc Fe, fcc Pd (ferromagnetic in r²SCAN, unlike the real metal; the moments lower that metal by about 10 meV per Pd atom) and fcc Pt.", "Our list of phases has no other structure of this formula, so none was compared.", "r²SCAN puts the magnetic metals Cr, Fe and Co too low in energy beside many of their compounds, so one that has been made can seem unstable, most of all where that element is among its competing phases. In our tests, the formation energies of CoSb, Co₂P, Zr₂Co, HfCo₂, FeGe, FeSi and Cr₃Si lay about 0.1 to 0.2 eV per atom above measured ones, but those of Pt's alloys with Cr or Fe (CrPt₃, FePt, FePt₃ and Fe₃Pt) lay about as far below.", "r²SCAN can give a metal moments that are too large, or that the real one lacks, and can choose the wrong order."], "values": {"formation_energy_eV_per_atom": -0.091, "energy_above_hull_meV_per_atom": 61, "cohesive_energy_eV_per_atom": 4.81, "band_gap_eV": 0.0, "states_at_fermi_level_per_eV_per_atom": 0.6, "unenhanced_sommerfeld_coefficient_mJ_per_K2_per_mol_of_atoms": 1.41, "density_g_per_cm3": 10.18, "volume_Å3_per_atom": 12.98, "magnetic_order": "ferromagnetic", "kind_of_order_is_decided_in_this_method": true, "net_moment_μB_per_formula_unit": 18.43, "formation_energy_with_spin_orbit_eV_per_atom": -0.09, "band_gap_with_spin_orbit_eV": 0.0, "states_at_fermi_level_with_spin_orbit_per_eV_per_atom": 0.65, "dimensions_of_bonding": 3, "is_polar": false, "nearest_neighbours_Å": {"Fe–Fe": 2.57, "Fe–Pd": 2.57, "Fe–Pt": 2.57}, "neighbours": {"Fe1": "8 Fe (4 at 2.57 and 4 at 2.87 Å), 2 Pd at 2.57 Å and 2 Pt at 2.57 Å", "Fe2": "8 Fe (4 at 2.57 and 4 at 2.87 Å), 2 Pd at 2.57 Å and 2 Pt at 2.57 Å", "Fe3": "8 Fe at 2.57 Å, 2 Pd at 2.87 Å and 2 Pt at 2.87 Å", "Pd": "12 Fe (8 at 2.57 and 4 at 2.87 Å)", "Pt": "12 Fe (8 at 2.57 and 4 at 2.87 Å)"}, "shortest_distances_of_other_pairs_Å": {"Pd–Pt": 3.15}, "lowest_mixture_of_other_formulas": [{"formula": "Fe5Pt", "space_group": "Cmmm", "share_of_atoms": 0.625, "formation_energy_eV_per_atom": -0.16, "structure_is_from": "Alexandria"}, {"formula": "FePd2", "space_group": "I4/mmm", "share_of_atoms": 0.188, "formation_energy_eV_per_atom": -0.161, "structure_is_from": "Alexandria"}, {"formula": "Fe8Pt", "space_group": "R-3", "share_of_atoms": 0.188, "formation_energy_eV_per_atom": -0.118, "structure_is_from": "our own calculations"}], "energy_above_that_mixture_meV_per_atom": 61}, "structure": {"cell": {"a": 6.295, "b": 8.128, "c": 4.059}, "sites": [["Fe", "4e", 0.25, 0.25, 0], ["Fe", "4h", 0.2496, 0, 0.5], ["Fe", "4j", 0, 0.2497, 0.5], ["Pd", "2a", 0, 0, 0], ["Pt", "2b", 0.5, 0, 0]], "relaxed_in": "r²SCAN", "before_relaxation": {"source": "a calculated one from the Alexandria database", "space_group": "Cmmm", "cell": {"a": 6.514, "b": 8.04, "c": 4.006}, "sites": [["Fe", "4e", 0.25, 0.25, 0], ["Fe", "4h", 0.2507, 0, 0.5], ["Fe", "4j", 0, 0.2493, 0.5], ["Pd", "2a", 0, 0, 0], ["Pt", "2b", 0.5, 0, 0]]}}, "notes_on_the_results": {"notes": ["DFT reaches this structure both by itself and after a learned potential has taken the relaxation's first steps. No distortion of lower symmetry was looked for, except any that an order of spins or orbitals brings, so the crystal may be unstable against one."]}, "run_times": {"relaxation_and_ground_state": ["The learned potential PET-OMat, first guess at the structure, which DFT may not use (8 atoms): 13 s on 4 vCPUs (AMD EPYC).", "r²SCAN single point, 15 runs: from 11 s (8 atoms, 288 k-points, light settings) to 72 s (16 atoms, 144 k-points, spin-polarised, light settings) on 4 vCPUs (Intel Xeon), summing to 7.3 min.", "r²SCAN single point, 11 runs (spin-polarised): from 15 s (16 atoms, 144 k-points, light settings) to 66 s (8 atoms, 900 k-points) on 16 vCPUs, summing to 4.9 min.", "r²SCAN relaxation, 8 runs (spin-polarised): from 9 s (8 atoms, 350 k-points, 5 steps) to 1.9 min (16 atoms, 192 k-points, 9 steps) on 16 vCPUs, summing to 6.0 min.", "r²SCAN relaxation (8 atoms, 128 k-points, spin-polarised, 4 steps): 23 s on 4 vCPUs (Intel Xeon).", "r²SCAN single point (8 atoms, 288 k-points, spin-polarised, light settings): 83 s on 4 vCPUs (Intel Xeon).", "r²SCAN single point with band energies (8 atoms, 900 k-points, bands at 346 k-points, spin-polarised): 20 s on 16 vCPUs (Intel Xeon).", "r²SCAN single point with density of states (8 atoms, 216 k-points, 1,728-point k-mesh for the density of states, spin-polarised): 26 s on 16 vCPUs (Intel Xeon).", "r²SCAN+SOC single point with density of states (8 atoms, 216 k-points, 1,728-point k-mesh for the density of states): 45 s on 16 vCPUs (Intel Xeon).", "Together these used 3.9 vCPU-hours."]}}